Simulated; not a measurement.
{"formula": "GaNb4S8", "space_group": "F-43m", "property": "electron–phonon coupling and superconductivity", "method": {"name": "An attempt at harmonic phonons and their coupling to the electrons by linear response in r²SCAN, without spin–orbit coupling", "program": "dft", "known_error": "In our tests, several metals that have been made had an imaginary phonon in PBEsol, and of the 48 that didn't, three had one in r²SCAN."}, "values": {"electron_phonon_coupling_lambda": null, "superconducting_temperature_K": null}, "structure": {"cell": {"a": 10.033}, "sites": [["Ga", "4a", 0, 0, 0], ["Nb", "16e", 0.3949, 0.3949, 0.3949], ["S", "16e", 0.1324, 0.1324, 0.1324], ["S", "16e", 0.6318, 0.6318, 0.6318]], "relaxed_in": "r²SCAN", "starting_structure": "a measured one from the Crystallography Open Database"}, "ground_state": {"method": "r²SCAN", "program": "dft", "energy_above_hull_meV_per_atom": 22, "magnetic_order": "none"}, "notes_on_the_results": {"notes": ["No value is given. In r²SCAN it has an imaginary harmonic phonon, of 10.7i meV at q = (0.5, 0.5, 0.5) in the reciprocal axes of the cell that is given. The crystal may distort, or be held by its atoms' own motion, or the functional may be wrong. Over the two modes of that frequency, S has 50% of the atoms' mean square displacement and Nb 49%. Of the mean square motion between S and its nearest neighbours (Ga and Nb), 2% is along the bonds and the rest across them."]}, "run_times": {"this_property": ["r²SCAN single point, 2 runs (13 atoms): 7 s (4×4×4 k-mesh) and 12 s (7×7×7 k-mesh) on 4 vCPUs (AMD EPYC).", "r²SCAN relaxation (13 atoms, 6×6×6 k-mesh, 2 steps): 6 s on 16 vCPUs (AMD EPYC).", "r²SCAN DFPT electron–phonon coupling with its ground state, Boltzmann resistivity and Eliashberg equations, stopped early after an imaginary phonon (13 atoms, 4×4×4 k-mesh, 2×2×2 q-mesh): 91 s on 16 vCPUs (AMD EPYC).", "Together these used 27 vCPU-minutes."]}}